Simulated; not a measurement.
{"conductor": "NiSi (MnP type)", "space_group": "Pnma", "boundary": "(011) twin boundary", "disorientation_deg": 62, "guest": "Cl in place of Ni", "series": ["The resistance that guests add to the (011) twin boundary of NiSi (MnP type)", "The resistance that Cl adds to conductors' grain boundaries"], "method": "Landauer transmission at zero bias between two semi-infinite perfect crystals, from plane-wave PAW DFT in our DFT code, in r²SCAN, PBEsol and LAK (the meta-GGA of Lebeda, Aschebrock and Kümmel), all on one structure. The junction's potential comes from a slab of 140 atoms, with about 15 Å or more of each crystal, k-points that span 38 Å or more, a Gaussian smearing of 0.1 eV and no search for lower electronic states. Each crystal's potential comes from a bulk run of its own. The plane waves fade out smoothly around 480 eV in r²SCAN, 390 eV in PBEsol and 570 eV in LAK. The conductance per area, G, is averaged over the electrons' energies at 300 K, with the atoms at rest, and is summed over 937 inequivalent k-points in r²SCAN, which the program refined. With G₁ and G₂ the perfect crystals' ballistic conductances, the specific resistance is 1/G − (1/G₁ + 1/G₂)/2, a formula that takes the arriving electrons' directions to be randomised. 1 fΩ m² is 10⁻¹⁵ Ω m². Those sizes and methods are of the cell with 3.01 guests per nm². The clean boundary has the same cutoffs, in its own repeat.", "structure_found_by": "The clean boundary is flat, ordered and at 0 K. 854 trials on interatomic potentials, ranked by the learned potential PET-MAD, proposed its forms, at the crystal's own composition. r²SCAN relaxed the best in a periodic bicrystal, whose boundaries are about 14 Å apart, and this is the lowest that ended soundly, or the simplest that ties with it. It was then set between two perfect crystals at r²SCAN's lattice, which were held at the offset of that bicrystal's grains, and r²SCAN relaxed the 20 Å between them again, in a slab with about 7 Å or more of each. At 1.51 guests per nm², a learned potential proposed the guest's sites, r²SCAN relaxed 9 of them, and the lowest sound one was taken. Each denser cell starts from that site in a smaller repeat, with no new search, so it needn't be the lowest form at its coverage, and whether it would form wasn't calculated. Every cell was relaxed as a bicrystal with guests at one of its two boundaries, whose grains could part and slide, and then between perfect crystals as the clean one was. The guests are an ordered array, and not a random one. The dilute guest had no moment over 0.1 μB, so no cell has spin.", "tests": "On 15 ordered grain boundaries in 11 conductors, 25 Å of each crystal in the slab changed the resistance by at most 0.5%. Relaxing a region about 10 Å thicker around each of those boundaries changed its resistance by at most 2%. As a second code, SIESTA with TBtrans repeated 200 of our smaller ordered boundaries in PBEsol, on the same structures and by the same formula. Of those, 95 had a guest, and 183 were drawn at random. It gave no result on 2 more. Our DFT code's whole resistance differed from SIESTA's by a median 1.3%, and by at most 20%. In seven null tests, in which the guest was the host's own atom in a shaken supercell, the resistance came within 1.5% of the clean boundary's, and our margin for a real change is twice that. Without the refined run, what the guests add in the main method moved by a median 0.2% of the clean boundary's resistance, and by at most 3%, in 51 cells of 19 cases. A null test at copper's coherent twin was then 3.6% off, so without that run the margin is 7% at a boundary that reflects under a tenth.", "lab_check": "We found no usable measurement of what a known amount of an impurity adds to a boundary's resistance. On elemental metals' clean boundaries this method missed its lab check, as in earlier studies, since real polycrystals resisted up to several times as much.", "the_dilute_site": {"about": "In r²SCAN, PBEsol and RPBE, on r²SCAN's structures, scaled to each method's lattice, at a fixed length and at 0 K. A negative energy favours the boundary over the guest's lowest such site in the bulk. In 20 tests, twice the area moved such an energy by about 0.04 eV on average (3 to 6% of the mean size), and by 0.2 eV at most. The lab check above isn't of these energies.", "sort": "in place of Ni", "distance_from_the_boundary's_plane_A": 0.17}, "by_coverage": [{"guests_per_nm2": 1.51, "guests'_spacing_along_their_rows_and_between_those_A": [8.3, 8.0], "doubts": ["Some of these results are doubtful; see the notes after them."], "results": {"r²SCAN": {"specific_resistance_fOhm_m2": 2.2, "conductance_per_fOhm_m2": 0.2515, "perfect_crystal's_ballistic_conductance_per_fOhm_m2": 0.563, "percent_of_channels_reflected": 55.3, "program's_estimate_of_the_k_sum's_error_in_the_conductance_percent": 0.8}, "PBEsol": {"specific_resistance_fOhm_m2": 2.13, "conductance_per_fOhm_m2": 0.2578, "perfect_crystal's_ballistic_conductance_per_fOhm_m2": 0.57, "percent_of_channels_reflected": 54.8, "program's_estimate_of_the_k_sum's_error_in_the_conductance_percent": 0.8}, "LAK": {"specific_resistance_fOhm_m2": 2.25, "conductance_per_fOhm_m2": 0.2478, "perfect_crystal's_ballistic_conductance_per_fOhm_m2": 0.559, "percent_of_channels_reflected": 55.7, "program's_estimate_of_the_k_sum's_error_in_the_conductance_percent": 0.8}}, "clean_boundary's_specific_resistance_fOhm_m2": {"r²SCAN": 1.84, "PBEsol": 1.78, "LAK": 1.89}, "added_resistance_fOhm_m2": {"r²SCAN": 0.36, "PBEsol": 0.35, "LAK": 0.36}, "added_as_percent_of_the_clean": {"r²SCAN": 20, "PBEsol": 19, "LAK": 19}, "agreement": "All 3 methods with a value have it raise the resistance, by 19% to 20%.", "in_r²SCAN": {"guest's_neighbours_within_1.25_times_its_shortest_bonds_A": {"Ni": [2.17], "Si": [2.21, 2.42, 2.66]}, "widening_over_the_clean_boundary_A": 0.24, "grains'_slide_from_the_start_A": 0.03, "largest_change_in_a_distance_under_3.5_A_from_the_start_A": 0.12, "guest's_Bader_charge_e": -0.83}, "notes_on_the_results": {"doubts": ["In r²SCAN and PBEsol and LAK this cell or the clean one lacks the second, refined self-consistent run, so their difference is less sure."]}}, {"guests_per_nm2": 3.01, "guests'_spacing_along_their_rows_and_between_those_A": [5.1, 6.5], "doubts": ["Some of these results are doubtful; see the notes after them."], "results": {"r²SCAN": {"specific_resistance_fOhm_m2": 2.56, "conductance_per_fOhm_m2": 0.2306, "perfect_crystal's_ballistic_conductance_per_fOhm_m2": 0.563, "percent_of_channels_reflected": 59.1, "program's_estimate_of_the_k_sum's_error_in_the_conductance_percent": 0.7}, "PBEsol": {"specific_resistance_fOhm_m2": 2.47, "conductance_per_fOhm_m2": 0.2369, "perfect_crystal's_ballistic_conductance_per_fOhm_m2": 0.571, "percent_of_channels_reflected": 58.5, "program's_estimate_of_the_k_sum's_error_in_the_conductance_percent": 0.7}, "LAK": {"specific_resistance_fOhm_m2": 2.65, "conductance_per_fOhm_m2": 0.2253, "perfect_crystal's_ballistic_conductance_per_fOhm_m2": 0.559, "percent_of_channels_reflected": 59.7, "program's_estimate_of_the_k_sum's_error_in_the_conductance_percent": 0.7}}, "clean_boundary's_specific_resistance_fOhm_m2": {"r²SCAN": 1.84, "PBEsol": 1.78, "LAK": 1.89}, "added_resistance_fOhm_m2": {"r²SCAN": 0.72, "PBEsol": 0.69, "LAK": 0.76}, "added_as_percent_of_the_clean": {"r²SCAN": 39, "PBEsol": 39, "LAK": 41}, "agreement": "All 3 methods with a value have it raise the resistance, by 39% to 41%.", "in_r²SCAN": {"guest's_neighbours_within_1.25_times_its_shortest_bonds_A": {"Ni": [2.2], "Si": [2.23, 2.38, 2.71]}, "widening_over_the_clean_boundary_A": 0.49, "grains'_slide_from_the_start_A": 0.2, "largest_change_in_a_distance_under_3.5_A_from_the_start_A": 0.51, "guest's_Bader_charge_e": -0.83}, "notes_on_the_results": {"doubts": ["In r²SCAN and PBEsol and LAK this cell or the clean one lacks the second, refined self-consistent run, so their difference is less sure."]}}], "the_boundary": {"about": "In r²SCAN, for the clean boundary in the periodic bicrystal. A bond joins unlike atoms within 2.94 Å. An atom is disturbed if its neighbours lie, as a root mean square, over a tenth of the shortest bond from their places in either grain.", "lattice_constants_A": [5.111, 3.345, 5.569], "energy_J_m2": 0.279, "excess_volume_A3_per_A2": 0.04, "repeat's_area_A2": 33.2, "the_boundary's_plane_is": "a glide plane", "disturbed_atoms_per_nm2": 12.0, "net_bonds_missing_per_nm2": 0.0, "shortest_distances_A": {"bicrystal": {"Ni–Ni": 2.6, "Ni–Si": 2.22, "Si–Si": 2.59}, "bulk": {"Ni–Ni": 2.64, "Ni–Si": 2.26, "Si–Si": 2.65}}}, "structure_at_3.01_guests_per_nm2": {"guest's_place_among_the_atoms_between_counted_from_0": 26, "repeat_in_the_plane_A": [[5.111, 0.0, 0.0], [0.0, 6.4961, 0.0]], "lower_crystal": {"fills_the_heights_below_A": 4.321, "vectors_A": [[5.111, 0.0, 0.0], [0.0, 6.4961, 0.0], [0.0, 1.7221, 2.8673]], "atoms_A": [["Ni", 3.879, 1.127, 8.447], ["Ni", 6.356, 4.375, 8.447], ["Ni", 8.911, 3.792, 8.797], ["Ni", 6.434, 0.544, 8.797], ["Si", 4.753, 4.018, 6.711], ["Si", 5.481, 2.492, 9.578], ["Si", 8.037, 0.901, 10.534], ["Si", 7.309, 2.427, 7.666]]}, "atoms_between_A": [["Si", 2.928, 3.928, 4.801], ["Si", 2.195, 0.682, 4.804], ["Ni", 3.877, 5.874, 5.585], ["Ni", 1.244, 2.633, 5.589], ["Ni", 3.801, 2.042, 5.922], ["Ni", 1.319, 5.286, 5.92], ["Si", 0.369, 0.743, 6.711], ["Si", 4.742, 3.988, 6.724], ["Si", 2.212, 2.386, 7.665], ["Si", 2.922, 5.638, 7.67], ["Ni", 1.247, 4.314, 8.423], ["Ni", 3.882, 1.094, 8.453], ["Ni", 1.338, 0.514, 8.792], ["Ni", 3.798, 3.757, 8.833], ["Si", 4.796, 5.707, 9.534], ["Si", 0.363, 2.435, 9.62], ["Si", 2.139, 4.033, 10.541], ["Si", 2.877, 0.819, 10.563], ["Ni", 3.861, 2.755, 11.364], ["Ni", 1.229, 5.968, 11.394], ["Ni", 3.789, 5.371, 11.523], ["Ni", 1.31, 2.188, 11.716], ["Si", 4.677, 0.814, 12.43], ["Si", 0.276, 4.092, 12.562], ["Si", 2.516, 5.235, 13.357], ["Si", 3.122, 2.503, 13.545], ["Cl", 1.64, 0.442, 14.49], ["Ni", 1.287, 3.687, 14.547], ["Ni", 3.831, 0.484, 14.702], ["Ni", 3.813, 4.199, 14.958], ["Si", 4.82, 2.298, 15.769], ["Si", 0.28, 5.5, 15.809], ["Si", 2.213, 3.948, 16.661], ["Si", 3.033, 0.738, 16.897], ["Ni", 1.271, 2.039, 17.565], ["Ni", 3.883, 5.21, 17.597], ["Ni", 1.344, 5.861, 17.811], ["Ni", 3.834, 2.645, 17.89], ["Si", 4.805, 0.674, 18.667], ["Si", 0.437, 3.92, 18.676], ["Si", 2.912, 5.521, 19.639], ["Si", 2.223, 2.295, 19.645], ["Ni", 3.907, 3.597, 20.399], ["Ni", 1.26, 0.341, 20.405], ["Ni", 3.82, 0.912, 20.756], ["Ni", 1.344, 4.162, 20.793], ["Si", 4.776, 5.469, 21.548], ["Si", 0.378, 2.217, 21.553], ["Si", 2.217, 0.554, 22.497], ["Si", 2.953, 3.804, 22.5], ["Ni", 1.267, 5.103, 23.295], ["Ni", 3.898, 1.854, 23.29], ["Ni", 1.343, 2.439, 23.634], ["Ni", 3.822, 5.687, 23.633], ["Si", 4.772, 3.739, 24.415], ["Si", 0.392, 0.492, 24.415]], "upper_crystal": {"fills_the_heights_above_A": 24.895, "vectors_A": [[-5.111, 0.0, 0.0], [0.0, -6.4961, 0.0], [0.0, -1.7221, 2.8673]], "atoms_A": [["Ni", 6.377, 0.347, 20.419], ["Ni", 3.9, -2.901, 20.419], ["Ni", 1.344, -2.318, 20.769], ["Ni", 3.821, 0.93, 20.769], ["Si", 5.502, -2.544, 18.683], ["Si", 4.775, -1.018, 21.55], ["Si", 2.219, 0.573, 22.505], ["Si", 2.947, -0.953, 19.638]]}}, "run_times": ["r²SCAN relaxation between two leads, in our DFT code (96 atoms): 15 s on one H200.", "r²SCAN relaxation of a bicrystal and its third vector, in our DFT code, 4 runs (80 to 160 atoms): 22 to 302 s each on 32 vCPUs (AMD EPYC, Intel Xeon).", "r²SCAN relaxation between two leads, in our DFT code, 2 runs (96 to 192 atoms): 204 to 873 s each on 32 vCPUs (AMD EPYC 9755, Intel Xeon).", "r²SCAN transmission in our DFT code (280 atoms): 255 s on one H100.", "PBEsol transmission in our DFT code (280 atoms): 387 s on one H100.", "LAK transmission in our DFT code, 2 runs (140 to 280 atoms): 76 to 303 s each on one H100.", "r²SCAN transmission in our DFT code, 2 runs (140 atoms): 1,315 to 2,297 s each on 32 vCPUs (AMD EPYC, AMD EPYC 9755).", "PBEsol transmission in our DFT code, 2 runs (140 atoms): 1,298 to 2,206 s each on 32 vCPUs (AMD EPYC 9755).", "LAK transmission in our DFT code (140 atoms): 2,734 s on 32 vCPUs (AMD EPYC 9755)."]}